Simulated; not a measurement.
{"material": "amorphous Si₅₈B₄₂ oxynitride with 36% N", "nominal_atomic_percent": {"B": 16.69, "N": 21.7, "O": 38.57, "Si": 23.04}, "how_its_cells_were_made": "The learned potential PET-MAD-S 1.6 cooled 6 melts of about 99 atoms (starting temperature 3700 to 4300 K) at 100 to 120 K/ps, with its pressure corrected to DFT's, to 45% of their starting temperature, and then to 300 K in a few ps. VASP, in r²SCAN+rVV10 without spin, then relaxed each glass's atoms and volume at 0 K. Springs kept the hot anions from pairing. So fast a quench leaves more disorder than a real glass has, and the composition may really crystallise or unmix.", "caution": "Some of these results are doubtful; see the notes after them.", "cells": 6, "density": {"method": "The volume that VASP's r²SCAN+rVV10 gave after the learned potential's quench.", "known_error": "It was 4% from the measured density (root mean square) in 45 oxide glasses and dense films.", "g_per_cm3": 2.27}, "thermal_conductivity": {"method": "Calculated by the harmonic theory of Allen and Feldman, in r²SCAN+rVV10 without spin, by our plane-wave PAW DFT code. That relaxed each cell's atoms again at its volume, to 0.003 eV/Å, and found its force constants by perturbation theory, at 500 eV and Γ. They were interpolated to 4×4×4 wavevectors, with the long-ranged forces of the Born charges. A mode's diffusivity sums its couplings to the others by the heat flux, and we gave that sum's delta function a Gaussian's standard deviation of 1.8 to 2 meV, which is four spacings of the lower half of the modes. The modes have Bose–Einstein statistics, and the structure is frozen at every temperature. Anharmonicity, the long free paths of sound waves, any electrons' heat and a film's interfaces are left out.", "known_error": "It usually reads low, and it failed its check on films. For about 55 bulk oxide glasses at room temperature, it gave a median 0.8 of the measured value, and 0.65 to 1.1 for eight in ten. About a quarter of those were measured as diffusivities, which we multiplied by our own heat capacities. For 19 oxide and nitride films the median was 0.8 too, but that range was 0.5 to 1.6, and it predicted the changes between one laboratory's films no better than assuming none. In–Zn and In–Ga–Zn oxides read 0.45 to 0.75, and no oxide of Hf or Zr could be checked. Other temperatures are nearly unchecked, and the cold values can be much lower still, as Si₃N₄'s was at 100 K.", "numerical_tests": "In tests on three to fourteen oxide cells each, other k-points, a higher cutoff or HSE06 moved the value at 300 K by under 2%. Twice the atoms moved Al₂O₃'s by 2%, and SiO₂'s by −1 ± 8%. VASP's force constants, with our own sum, agreed within 3% in two cells.", "at_300_k_w_per_m_k": 0.879, "its_standard_error_over_the_cells": 0.02, "by_cell_at_300_k_w_per_m_k": {"1": 0.802, "2": 0.902, "3": 0.855, "4": 0.935, "5": 0.899, "6": 0.878}, "thermal_diffusivity_at_300_k_mm2_per_s": 0.503, "by_temperature_w_per_m_k": {"100 K": 0.382, "150 K": 0.56, "200 K": 0.695, "250 K": 0.798, "300 K": 0.879, "400 K": 0.992, "500 K": 1.07, "600 K": 1.12}}, "minimum_thermal_conductivity": {"method": "Cahill and Pohl's formula, for comparison, with the speeds of sound from Voigt's averages of VASP's r²SCAN+rVV10 elastic constants. For those a learned potential proposed how the ions follow a strain.", "known_error": "For about 75 oxides and nitrides, the value at 300 K was a median 1.0 times the measured one, and 0.7 to 1.6 for eight in ten. Such cells' Young's moduli average about a fifth under the measured ones, so the speeds are probably a tenth low.", "longitudinal_and_transverse_speeds_km_per_s": [6.76, 3.92], "at_300_k_w_per_m_k": 1.2, "at_high_temperature_w_per_m_k": 1.5}, "thermodynamics": {"method": "Our harmonic sums over the same r²SCAN+rVV10 modes of our DFT code, at constant volume.", "known_error": "They weren't checked against measurements. They leave out anharmonicity, expansion, the glass transition and the configurational entropy.", "heat_capacity_j_per_g_k": {"100 K": 0.243, "150 K": 0.398, "200 K": 0.537, "250 K": 0.661, "300 K": 0.768, "400 K": 0.937, "500 K": 1.06, "600 K": 1.14}, "vibrational_entropy_at_300_k_j_per_k_and_mole_of_atoms": 11.8, "zero_point_energy_mev_per_atom": 118.0}, "vibrations": {"method": "Our sums over the same harmonic r²SCAN+rVV10 modes and Allen–Feldman diffusivities of our DFT code, with the cells pooled. A participation ratio is 1 where all atoms share a mode's energy equally.", "known_error": "They weren't checked against measurements. In four cells of various glasses, VASP's wavenumbers agreed within about 5 cm⁻¹ (root mean square). So small a cell describes the lowest band poorly, and overstates a localised mode's participation ratio.", "columns": ["per cent of the modes", "their mean diffusivity in mm²/s", "per cent of the conductivity at 300 K", "their mean participation ratio at Γ", "per cent of the infrared intensity at Γ, by the Born charges of every cell"], "by_wavenumber_per_cm": {"0 to 200": [13.8, 0.758, 37.4, 0.41, 0.2], "200 to 400": [21.2, 0.559, 37.0, 0.45, 3.0], "400 to 600": [16.8, 0.361, 14.6, 0.4, 7.8], "600 to 800": [15.4, 0.304, 7.4, 0.32, 9.0], "800 to 1000": [11.8, 0.178, 2.1, 0.22, 21.9], "1000 to 1200": [10.9, 0.178, 1.1, 0.16, 26.5], "1200 to 1400": [6.7, 0.222, 0.4, 0.12, 20.6], "1400 to 1600": [2.7, 0.182, 0.1, 0.08, 7.1], "1600 to 1800": [0.2, 0.078, 0.0, 0.02, 1.2], "1800 to 2000": [0.4, 0.04, 0.0, 0.02, 2.3], "2000 to 2200": [0.1, 0.026, 0.0, 0.02, 0.4]}}, "dielectric_response": {"method": "Perturbation theory in r²SCAN+rVV10 by our DFT code, on a shifted 2×2×2 mesh, with the ions' part from the harmonic modes at Γ. One soft mode can dominate that part in a cell, so these are medians over every cell.", "known_error": "These weren't themselves checked against measurements. In 356 oxide cells both constants were a median 2% above those of a method in VASP, whose static constant erred by about 25% against measured oxides. That one was 1.6 to 1.8 times too high for five of nine films with much La or Zr, and only 0.4 to 0.6 of the four highest measured constants, those of Nb₂O₅, SrTa₂O₆, LaLuO₃ and a bismuth borate.", "electronic_dielectric_constant": 2.65, "static_dielectric_constant": 4.66, "mean_born_charges_e": {"B": 2.07, "N": -1.99, "O": -1.7, "Si": 3.21}}, "notes_on_the_results": {"caution": ["In these cells, as last relaxed in r²SCAN+rVV10 by our DFT code, boron has only two neighbours within 2 Å at 10 of 99 sites. The learned potential's fast quench often leaves such atoms, which a real glass needn't have. In r²SCAN+rVV10, cells with them typically have a harmonic mode at 1,800 to 2,100 cm⁻¹, which cells without them lack."]}, "run_times": ["r²SCAN+rVV10 relaxation, perturbation theory with a field and Allen–Feldman sums in our DFT code, 6 runs (98 to 101 atoms): 280 to 415 s each on 16 vCPUs (AMD EPYC)."]}